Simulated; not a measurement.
{"formula": "BaYTe2F", "space_group": "P4/mmm", "property": "refractive index and optical absorption", "method": {"name": "r²SCAN+rVV10 by independent particles, moved to HSE06's gap, without excitons, local fields, phonons or spin–orbit coupling", "program": "dft", "known_error": "In our tests on 54 crystals with direct gaps over 1.2 eV, it missed the refractive index measured below the gap by 3% on average, while Abbe numbers were about a quarter too high, and absorption near the edge was often only half the measured."}, "notes": ["If p, d or f levels of Te form a band edge, spin–orbit coupling mixes them, which can brighten a weak or forbidden transition, though not one that parity forbids, and can shrink the spread between polarisations.", "The onsets share the error of HSE06's gap. In our tests on 150 semiconductors to which it gave 1 to 4 eV, HSE06 missed the measured gap by 0.3 eV on average, and was up to about 1 eV too narrow in ionic ones.", "The remaining notes are on the crystal's structure and ground state.", "Without spin–orbit coupling, a narrow gap in r²SCAN+rVV10 of a compound of Sb, Te, Hg or Tl can be too wide as well as too narrow."], "caution": "Some of these results are doubtful; see the notes after them.", "structure": {"cell": {"a": 6, "c": 4.368}, "sites": [["Ba", "1a", 0, 0, 0], ["Y", "1d", 0.5, 0.5, 0.5], ["Te", "2e", 0, 0.5, 0.5], ["F", "1c", 0.5, 0.5, 0]], "relaxed_in": "r²SCAN+rVV10", "starting_structure": "a calculated one from the Alexandria database"}, "values": {"refractive_index_at_long_wavelengths": 2.47, "electronic_permittivity": 6.11, "refractive_index_at_589_nm": 2.9, "refractive_index_at_589_nm_by_polarisation": {"across c": 3.13, "along c": 2.35}, "birefringence_at_long_wavelengths": 0.395, "birefringence_at_589_nm": 0.785, "abbe_number": null, "onset_of_direct_absorption_at_1_per_μm_eV": 2.08, "onset_above_band_gap_eV": 0.59, "onset_of_direct_absorption_at_10_per_μm_eV": 2.66, "direct_absorption_at_589_nm_per_μm": 1.7, "efficiency_of_an_ideal_solar_cell_0.5_μm_thick_by_direct_absorption_percent": 14.1}, "ground_state": {"method": "r²SCAN+rVV10", "program": "dft", "energy_above_hull_meV_per_atom": 82, "magnetic_order": "none"}, "notes_on_the_results": {"notes": ["Every transition is moved up by 0.37 eV, which makes the least direct gap 1.49 eV, as in HSE06. That is also its band gap.", "The transition across r²SCAN+rVV10's least direct gap, at Γ, is forbidden or nearly so: its Kane energy 2|p|²/m is under 0.01 eV. The first transition at that point whose mean Kane energy is 1 eV or more lies 0.58 eV higher.", "Direct absorption that is under 1 per μm, but can still matter in a thick piece, begins at the least direct gap of 1.49 eV.", "Some polarisation reaches 1 per μm at 2.07 eV, and at 2.43 eV all of them do, a spread of 0.36 eV. By axis, it is first reached at 2.07 eV across c and 2.43 eV along c.", "Up to 8 eV, the mean ε₂, smoothed by 0.1 eV, has a peak of 10 at 5.1 eV.", "Light of 589 nm lies above the direct gap, so the index there is the real part of a complex one, which we haven't tested and which can change fast with the wavelength. The mean index rises by 0.1801 from 656 to 486 nm, for an Abbe number of 10.5, which doesn't count, since the crystal absorbs at or near those wavelengths.", "Sunlight (AM1.5G) offers 29.2 mA/cm² above the band gap of 1.49 eV, of which a film 500 nm thick on a mirror, with no reflection at its front, absorbs 13.0. With only the radiative loss of a perfect absorber with that gap, a film's efficiency would be 14.1%."]}, "run_times": {"this_property": ["HSE06 single point with band energies (5 atoms, 108 k-points, bands at 5 k-points): 13 s on 16 vCPUs (AMD EPYC).", "r²SCAN+rVV10 single point with independent-particle optics (5 atoms, 175 k-points, 68 bands, k·p interpolation between the k-points): 28 s on 4 vCPUs (AMD EPYC).", "r²SCAN+rVV10 single point with independent-particle optics (5 atoms, 175 k-points, 1 k-point for the optics, 19 empty bands): 10 s on 4 vCPUs (AMD EPYC).", "Together these used 6.0 vCPU-minutes."]}}